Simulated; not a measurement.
{"formula": "LiBaCeSe3", "space_group": "Cmcm", "property": "orbital make-up of the electronic states", "method": {"name": "r²SCAN+rVV10, with Löwdin's projections of the states", "program": "our DFT code", "known_error": "In our tests on 61 crystals, our DFT code and VASP agreed within 0.05 eV on a centre and 1 point on a share nine times in ten, but another choice of orbitals often changes a share by 10 to 60% of itself, and typically moves a centre by 0.1 eV, or by 0.3 for an early metal's d and 0.7 for a metal's p."}, "notes": ["Our DFT code projects the states on free atoms' orbitals, made orthogonal by Löwdin's method, and our own script averages over energy, so counts and shares are approximate.", "A shell's centre is the mean energy of the middle 80% of its filled states, over all its element's atoms, and its marks are the means around their 10% and 90% points. Its count includes its share of the bonds, so a formally empty shell has one too.", "Energies are from the valence-band top, and states are counted down to −12 eV, or −17 for Ba 5p, Ce 5d and Se 4p. A shell may have gaps between its marks, so its centre is a mean and needn't be a level. Weight in a distant band can pull a mark far out, and the centre too.", "The shares of the highest filled and the lowest empty state are means over any states that are degenerate with them. Those within 0.3 eV can differ, since a flatter band nearby can outweigh that state.", "The rest of the states lies in shells that aren't named, such as most elements' outer s, or in no orbital, as between the atoms. Most metals' empty p shells aren't projected on, so their neighbours' counts and shares take in part of that weight.", "The empty d shell of Ba is projected on for the shares, and not for the counts.", "The d shells of Ba and Ce are wide enough to take in part of the neighbours' states, so their weight in the filled states can be too high.", "These states are calculated without spin–orbit coupling, which would split Ba 5p, Ce 4f and Se 4p.", "The remaining notes are on the crystal's structure and ground state.", "r²SCAN leaves the 4f electron of trivalent Ce at the Fermi level, which can make an insulator a metal. A partly filled 4f shell has several states in r²SCAN, and a calculation can end in one that is up to 0.1 eV per atom above the lowest.", "Beside the open 4f shell of trivalent Ce, Eu or Yb, the gap in r²SCAN+rVV10 usually opens at the 4f levels, and was 4 to 8 times too narrow in our tests on five oxides.", "r²SCAN+rVV10 can choose the wrong magnetic order, or give one to a crystal that really has none."], "caution": "The crystal's structure or ground state is in some doubt; see the notes after the results.", "values": {"filled_shells": {"Ba 5p": {"electrons_per_atom": 6.0, "centre_eV": -13.8, "lower_mark_eV": -14.2, "upper_mark_eV": -12.7}, "Ce 5d": {"electrons_per_atom": 1.8, "centre_eV": null, "lower_mark_eV": null, "upper_mark_eV": -2.4}, "Ce 4f": {"electrons_per_atom": 1.2, "centre_eV": -0.27, "lower_mark_eV": -2.2, "upper_mark_eV": 0.0}, "Se 4p": {"electrons_per_atom": 5.0, "centre_eV": -2.83, "lower_mark_eV": -3.9, "upper_mark_eV": -1.9}}, "shares_within_0.3_eV_of_the_valence_band_top_percent": {"Ce 4f": 99}, "shares_within_0.3_eV_of_the_conduction_band_bottom_percent": {"Ce 5d": 44, "Ba 5d": 37, "Ce 4f": 11, "Se 4p": 3, "the rest": 5}, "shares_of_the_highest_filled_state_percent": {"Ce 4f": 100}, "shares_of_the_lowest_empty_state_percent": {"Ce 5d": 49, "Ba 5d": 44, "Se 4p": 2, "the rest": 5}}, "structure": {"cell": {"a": 4.349, "b": 13.936, "c": 11.073}, "sites": [["Li", "4c", 0, 0.4715, 0.25], ["Ba", "4c", 0, 0.7472, 0.25], ["Ce", "4a", 0, 0, 0], ["Se", "4c", 0, 0.0716, 0.25], ["Se", "8f", 0, 0.3636, 0.067]], "relaxed_in": "r²SCAN+rVV10", "starting_structure": "a calculated one from the Open Quantum Materials Database"}, "ground_state": {"method": "r²SCAN+rVV10", "program": "our DFT code", "energy_above_hull_meV_per_atom": 0, "magnetic_order": "antiferromagnetic", "kind_of_order_is_decided_in_this_method": false}, "notes_on_the_results": {"notes": ["Part of Ce 5d lies far down, among the s bands, which pull its lower mark down to −12.0 eV, and can pull its centre too, which comes out at −4.00 eV, so neither is given as a value.", "The highest energy at which Ba 5p holds most of the states is −13.58 eV, and the next band begins 0.20 eV above that.", "The remaining notes are on the crystal's structure and ground state.", "The magnetic order is undecided, since the lowest states are too close to rank with confidence.", "The gap depends on the order: in r²SCAN+rVV10 and on the same k-points, another state, with a net moment of 1.0 μB per formula unit, has a gap that is 0.06 eV narrower."]}, "run_times": {"this_property": ["Our DFT code, r²SCAN+rVV10 single point with density of states, 2 runs (12 atoms, 147 k-points, 980-point k-mesh for the density of states, spin-polarised): 85 s to 4.3 min each on 16 vCPUs.", "Of these, the runs added for the analysis of the shells (methods run: r²SCAN+rVV10) used 68 vCPU-minutes.", "Of these, the runs added for the analysis of the band edges (methods run: r²SCAN+rVV10) used 23 vCPU-minutes.", "A calculation may also rest on runs that weren't added for it."]}}